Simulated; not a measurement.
{"formula": "V2Ir9Cu", "space_group": "P4/mmm", "property": "electric field gradients and quadrupole couplings", "method": {"name": "r²SCAN", "program": "dft", "known_error": "These runs use's own PAW data, which differ from the ground state's."}, "notes": ["The gradients are for atoms at rest. Vzz is the tensor's principal value of largest size. A coupling is the size of eQVzz/h, for the isotope's tabulated quadrupole moment Q (Stone, IAEA, INDC(NDS)-0833, 2021). A site's number counts its element's sites in the structure's order.", "Spin–orbit coupling is left out, which can move the gradients at and beside Ir. In our tests it moved some heavy elements' by next to nothing, and Bi's in Bi₂Se₃ by over half."], "caution": "Some of these results are doubtful; see the notes after them.", "values": {"sites": {"V": {"Vzz_1e21_V_per_m2": 0.4, "asymmetry": 0.0, "isotope": "51V", "quadrupole_coupling_size_MHz": 0.505, "highest_NQR_line_MHz": 0.108}, "Ir1": {"Vzz_1e21_V_per_m2": -5.7, "asymmetry": 0.0, "Vzz_axis": "along c", "isotope": "191Ir", "quadrupole_coupling_size_MHz": 112, "highest_NQR_line_MHz": 56.2}, "Ir2": {"Vzz_1e21_V_per_m2": -5.27, "asymmetry": 0.14, "Vzz_axis": "at right angles to c", "isotope": "191Ir", "quadrupole_coupling_size_MHz": 104, "highest_NQR_line_MHz": 52.1}, "Ir3": {"Vzz_1e21_V_per_m2": -6.27, "asymmetry": 0.0, "Vzz_axis": "along c", "isotope": "191Ir", "quadrupole_coupling_size_MHz": 124, "highest_NQR_line_MHz": 61.9}, "Ir4": {"Vzz_1e21_V_per_m2": -6.34, "asymmetry": 0.55, "Vzz_axis": "at right angles to c", "isotope": "191Ir", "quadrupole_coupling_size_MHz": 125, "highest_NQR_line_MHz": 65.7}, "Cu": {"Vzz_1e21_V_per_m2": 0.74, "asymmetry": 0.0, "isotope": "63Cu", "quadrupole_coupling_size_MHz": 3.91, "highest_NQR_line_MHz": 1.96}}}, "structure": {"cell": {"a": 3.808, "c": 11.414}, "sites": [["V", "2g", 0, 0, 0.3265], ["Ir", "1c", 0.5, 0.5, 0], ["Ir", "2e", 0, 0.5, 0.5], ["Ir", "2h", 0.5, 0.5, 0.335], ["Ir", "4i", 0, 0.5, 0.1709], ["Cu", "1a", 0, 0, 0]], "relaxed_in": "r²SCAN", "starting_structure": "a calculated one from the Alexandria database"}, "ground_state": {"method": "r²SCAN", "program": "dft", "energy_above_hull_meV_per_atom": 46, "magnetic_order": "none"}, "notes_on_the_results": {"notes": ["By Löwdin's projections in the DFT code, Ir1's d orbitals hold 7.99 electrons, and dxy + dx²−y² − (dxz + dyz)/2 − dz² is +0.08, with z along the axis of Vzz; Ir3's d orbitals hold 7.88 electrons, and dxy + dx²−y² − (dxz + dyz)/2 − dz² is +0.04, with z along the axis of Vzz; Ir4's d orbitals hold 7.92 electrons, and dxy + dx²−y² − (dxz + dyz)/2 − dz² is +0.05, with z along the axis of Vzz. These counts move charge from anions to cations, so they compare only between sites with like neighbours, and to about 0.03 electron. A positive imbalance makes Vzz more positive, but uneven p orbitals, which aren't counted, often outweigh it.", "The gradient at Ir1, Ir2, Ir3 and Ir4 is less sure than the known error says.", "At V and Cu, a coarser mesh of k-points may change the gradient by up to a quarter, or by 0.04 × 10²¹ V/m² where it is small."]}, "run_times": {"this_property": ["r²SCAN single point with electric field gradients (12 atoms, 1,152 k-points): 2.9 min on 4 vCPUs (Intel Xeon).", "r²SCAN single point with electric field gradients on a coarser k-mesh as a check (12 atoms, 486 k-points): 32 s on 4 vCPUs (Intel Xeon).", "r²SCAN single point (12 atoms, 486 k-points): 72 s on 4 vCPUs (Intel Xeon).", "Together these used 19 vCPU-minutes."]}}